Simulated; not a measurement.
{"step": "Ni(CH2CHCH2)* → Ni* + CH2CHCH2*", "face": "NiAl(100)", "about": "Part of a network of reactions for the thermal atomic layer deposition of NiAl on itself. The slab was cut from the crystal at rev-vdW-DF2's lattice (a = 2.881 Å), and is 8.6 Å thick, with its lowest 57% of atoms held and Al outermost. In rev-vdW-DF2 its surface energy is 26% above that of the lowest face that was tried, (110), at chemical potentials midway between those of the film's equilibria with its two neighbouring solids. In rev-vdW-DF2's tests of this slab with Cl, CO and an adatom, a finer k-mesh than the energies' moved an energy of adsorption by up to 0.02 eV (1.4%), a wider cell (where the site was the same) by 0.007 eV (0.4%), and more held layers by 0.03 eV (1.9%), where the percentages are of those energies' mean size.", "method": "Plane-wave PAW DFT in our DFT code. rev-vdW-DF2 made the structures and vibrations, from starts that learned potentials proposed, and r²SCAN+rVV10, optB88-vdW and RPBE are single points on those structures. optB88-vdW is close kin to rev-vdW-DF2, so their agreement shows little, and RPBE has no dispersion, so it binds large fragments too weakly. A star marks what is adsorbed. Each fragment is alone in its cell on a clean face, where a film that grows is crowded and rough. Energies are electronic, with no zero-point energy unless they say so. The slab is Al48Ni36, with its lowest 48 atoms held, in a cell of 1.00 nm² by 25 Å, with a dipole correction. Its k-mesh is 2×2 shifted for structures and 3×3 shifted for energies, which are extrapolated from a Gaussian smearing of 0.2 eV. Each energy had a search for lower electronic states. rev-vdW-DF2's also tested for a magnet, and the other methods have spin only where it found one. Wavenumbers are with the slab held still, so by the reduced mass the stretch of a bond to one of its atoms is too low, by up to about half where that atom is much the lighter. Reactants and products are each at their lowest found, and apart, from runs that aren't among those timed here. Atoms count as bonded within 1.22 times the sum of their covalent radii plus 0.1 Å, and hollows of different stacking aren't told apart.", "search": "The learned potential PET-MAD began 32 scans, and refined the lowest, which it also tried at 24 other places. Another learned potential climbed from 32 copies of the lowest tops. DFT tried 2 of the lowest paths, and a lower one may exist. Moves between sites and conformers are taken to be faster than the step. One calculator jumped between all these structures, which is the likely cause of any warning on its trajectory's energy.", "known_errors": ["Against 15 barriers of small molecules on Ru, Rh, Ir and NiAl, derived from measurements (three are those of functionals that match molecular beams, one of them RPBE), the mean absolute error was 0.41 eV (46% of the mean size) in rev-vdW-DF2, 0.50 (55%) in r²SCAN+rVV10, 0.35 (39%) in optB88-vdW and 0.16 (18%) in RPBE. On average rev-vdW-DF2 put the 7 from the gas 0.56 eV (77%) too low, the 5 splittings on the surface 0.29 eV (31%) too low and the 3 recombinations 0.28 eV (22%) too high. In rev-vdW-DF2, 29 differences between them of over 0.2 eV (0.87 on average) were 58% off, and 86% had the right sign. So rev-vdW-DF2 missed our pass mark (0.2 eV and 25%, with differences under 50% off and 85% right in sign). RPBE met it. Trends between faces are barely tested. No measured case had a halogen, a precursor or a large ligand, or was on Mo or a silicide.", "In all 26 whole reactions that were checked against tabulated enthalpies (of metal halides, carbonyls and RuO₄), all four methods put the way from the gaseous precursor to the film too far uphill, by a mean 1.6 to 1.9 eV a molecule (47% to 57% of the mean size). Their spread doesn't show this error, and how it's shared among the steps is unknown.", "A random 162 steps were searched again on PET-MAD alone, about three times as hard and from another seed. In rev-vdW-DF2 its top was over 0.1 eV lower (about 14% of a typical barrier) in 24, and that much higher in 11. Only 10 of the lower ones were converged saddles that lead to the products, and those were at most 0.5 eV lower.", "As a test of the program alone, VASP made r²SCAN+rVV10 single points on the same structures for 1099 steps of smaller fragments without spin. Its barriers differed from our DFT code's by a mean 0.004 eV (0.6% of their mean size), and by at most 0.03."], "outcome": "The top is a saddle that was converged on DFT's forces, with a negative curvature along its mode. DFT relaxations from its two sides gave the structures before and after it. Those could stop at 0.05 eV/Å, so either may be a shelf and no true minimum.", "top_above_the_reactants_eV": {"rev-vdW-DF2": 0.8, "r²SCAN+rVV10": 1.09, "optB88-vdW": 0.69, "RPBE": 0.78, "range": "0.40 eV, 48% of their mean size (0.40 eV without RPBE)"}, "reaction_energy_eV": {"rev-vdW-DF2": -0.05, "r²SCAN+rVV10": 0.27, "optB88-vdW": -0.21, "RPBE": -0.12, "range": "0.48 eV, 295% of their mean size (0.48 eV without RPBE)", "signs": "differ"}, "rates": {"about": "By transition-state theory, at kT/h over the highest in free energy of the top and the two sides, with no tunnelling, diffusion or count of equivalent paths. Where two fragments meet, a constant is per site, and is to be multiplied by both coverages. The adsorbate's atoms vibrate harmonically on a rigid slab, with imaginary modes and those under 50 cm⁻¹ raised to that, which understates the entropy of what is loosely bound.", "°C": [200, 300, 400], "forward": {"rev-vdW-DF2_zero_point_change_to_the_top_eV": -0.06, "rev-vdW-DF2_prefactor_over_the_top_at_300_°C_per_s": "4.3e+12", "log10_rate_constant_per_s": {"rev-vdW-DF2": [4.7, 6.1, 7.1], "r²SCAN+rVV10": [1.5, 3.5, 4.9], "optB88-vdW": [5.8, 7.1, 7.9], "RPBE": [4.9, 6.3, 7.3], "range": [4.3, 3.6, 3.0], "range_without_RPBE": [4.3, 3.6, 3.0]}}, "backward": {"rev-vdW-DF2_zero_point_change_to_the_top_eV": -0.03, "rev-vdW-DF2_prefactor_over_the_top_at_300_°C_per_s": "6.7e+12", "log10_rate_constant_per_s": {"rev-vdW-DF2": [4.0, 5.6, 6.7], "r²SCAN+rVV10": [4.3, 5.8, 6.9], "optB88-vdW": [3.5, 5.1, 6.3], "RPBE": [3.5, 5.2, 6.3], "range": [0.8, 0.7, 0.6], "range_without_RPBE": [0.8, 0.7, 0.6]}}}, "in_rev-vdW-DF2": {"apart": {"Ni(CH2CHCH2)*": "Ni to 4 Al and 1 Ni; C to 1 Al (×2)", "Ni*": "Ni to 4 Al", "CH2CHCH2*": "C to 1 Al (×3)"}, "along_the_path": {"before": {"eV_against_the_top_on_the_structures_mesh": -0.25, "parting_Ni1–C5_Å": 2.1, "bonded": "Ni to 4 Al; C to 1 Al (×2)"}, "top": {"eV_against_the_top_on_the_structures_mesh": 0.0, "parting_Ni1–C5_Å": 2.83, "bonded": "Ni to 4 Al; C to 1 Al (×2)"}, "after": {"eV_against_the_top_on_the_structures_mesh": -0.6, "parting_Ni1–C5_Å": 4.02, "bonded": "Ni to 4 Al; C to 1 Al (×2)"}}, "at_the_top": {"bonds_to_the_slab_Å": {"Ni1–Al(s)": [2.3, 2.3, 2.41, 2.41], "C2–Al(s)": [2.07], "C7–Al(s)": [2.07]}, "own_bonds_Å": {"C2–H3": 1.1, "C2–H4": 1.11, "C2–C5": 1.48, "C5–H6": 1.1, "C5–C7": 1.48, "C7–H8": 1.1, "C7–H9": 1.11}, "bader_charge_e": -3.02, "bader_charges_e": {"Ni1": -1.7, "C2": -0.6, "H3": -0.01, "H4": 0.0, "C5": -0.13, "H6": 0.02, "C7": -0.6, "H8": -0.01, "H9": 0.0}, "work_function_eV": {"clean": 4.22, "with_it": 4.19}, "largest_move_of_a_slab_atom_Å": 0.19, "wavenumbers_cm-1": "173i 132 140 150 173 191 302 419 423 462 564 573 720 913 955 1004 1004 1057 1167 1266 1360 1389 2829 2833 2972 2985 2993", "structure_Å": "Ni1 0.00 0.00 1.26; C2 3.55 -0.88 2.05; H3 3.63 0.17 2.39; H4 4.30 -1.49 2.61; C5 2.21 -1.47 2.25; H6 1.53 -1.02 2.99; C7 2.18 -2.94 2.05; H8 1.24 -3.42 2.39; H9 3.03 -3.40 2.61; Al(s) -2.10 -0.27 0.11; Al(s) 0.28 -1.87 -0.05; Al(s) -0.55 2.04 0.11; Al(s) 1.84 0.46 -0.05; Al(s) 4.22 -1.06 0.11; Al(s) 2.60 -3.49 0.11"}}, "run_times": ["a search for a fragment's poses with the learned potential PET-MAD (93 atoms): 509 s on 16 vCPUs (AMD EPYC).", "a search for a step's saddles with the learned potential PET-MAD (93 atoms): 1,079 s on 16 vCPUs (AMD EPYC).", "rev-vdW-DF2 search for a saddle and its ends in our DFT code, with the learned potential PET-MAD choosing the steps, 2 runs (93 atoms): 492 to 591 s each on 16 vCPUs (AMD EPYC).", "rev-vdW-DF2 relaxation of a slab in our DFT code (84 atoms): 53 s on 16 vCPUs (Intel Xeon).", "rev-vdW-DF2 single point on a slab in our DFT code, with a search for lower electronic states, 3 runs (84 to 93 atoms): 25 to 516 s each on 16 vCPUs (AMD EPYC, Intel Xeon).", "r²SCAN+rVV10 single point on a slab in our DFT code, with a search for lower electronic states, 2 runs (84 to 93 atoms): 214 to 402 s each on 16 vCPUs (Intel Xeon).", "optB88-vdW single point on a slab in our DFT code, with a search for lower electronic states, 2 runs (84 to 93 atoms): 37 to 44 s each on 16 vCPUs (AMD EPYC).", "RPBE single point on a slab in our DFT code, with a search for lower electronic states, 2 runs (84 to 93 atoms): 58 to 109 s each on 16 vCPUs (Intel Xeon).", "searches for saddles and their ends with a learned potential, and not DFT (93 atoms): 15 s on one shared H100.", "rev-vdW-DF2 force constants of an adsorbate by finite differences in our DFT code, 2 runs (93 atoms): 416 to 482 s each on 16 vCPUs (AMD EPYC, Intel Xeon)."]}